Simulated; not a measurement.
{"formula": "Zr", "space_group": "P6_3/mmc", "property": "the elastic constants, and the bulk, shear and Young's moduli", "method": {"name": "small strains, starting from the crystal as relaxed in revPBE", "program": "our DFT code", "run_in": "revPBE", "as_run": ["Our DFT code strained the relaxed crystal, in revPBE."], "in_general": "The cell is strained slightly along each independent direction, its atoms are relaxed, and the elastic constants are read from the stresses, in the ground state's own method and magnetic order. The moduli are Hill's means for a dense polycrystal at 0 K. They say how a perfect crystal gives at first, and nothing of when it yields or breaks. Our DFT code, VASP or ABINIT gives the forces and stresses, and our own scripts fit the constants to them. Outside our DFT code they also relax the atoms, and they correct VASP's stress for its cutoff."}, "notes": ["Our DFT code strained the relaxed crystal, in revPBE."], "structure": {"cell": {"a": 3.252, "c": 5.196}, "sites": [["Zr", "2c", "1/3", "2/3", 0.25]], "relaxed_in": "revPBE", "starting_structure": "a measured one from the Crystallography Open Database"}, "values": {"bulk_modulus_in_GPa": 90, "shear_modulus_in_GPa": 36, "Young's_modulus_in_GPa": 95}, "notes_on_the_results": {"notes": ["Elastic constants in GPa (atoms relaxed under strains of about 2%, x along a and y in the plane of a and b): C₁₁ = 143, C₁₂ = 59.9, C₁₃ = 62.7, C₃₃ = 159, C₄₄ = 27.8.", "A polycrystal, by Hill's mean: bulk modulus 90.4 GPa, shear modulus 35.9 GPa, Young's modulus 95.1 GPa, Poisson's ratio 0.32."]}, "run_times": {"this_calculation": ["Our DFT code, revPBE relaxation in a fixed cell for the elastic constants, 2 runs (2 atoms, 10,000 k-points, 1 step): 6 s each on 4 vCPUs (AMD EPYC).", "Our DFT code, revPBE relaxation in a fixed cell for the elastic constants, 2 runs (2 atoms, 10,000 k-points, 3 steps): 12 to 29 s each on 16 vCPUs (AMD EPYC).", "Together these used 12 vCPU-minutes."]}}